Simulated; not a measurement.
{"formula": "CaAl2S4", "space_group": "Cccm", "property": "electric field gradients and quadrupole couplings", "method": {"name": "r²SCAN", "program": "dft", "known_error": "In our tests on 74 crystals, 83 quadrupole couplings of various elements lay typically 10% from the measured ones, and within 25% four times in five, though small ones can be far off."}, "notes": ["The gradients are for atoms at rest. Vzz is the tensor's principal value of largest size. A coupling is the size of eQVzz/h, for the isotope's tabulated quadrupole moment Q (Stone, IAEA, INDC(NDS)-0833, 2021). A site's number counts its element's sites in the structure's order.", "The remaining notes are on the crystal's structure and ground state.", "The gap in r²SCAN is typically 20 to 30% too narrow, by our tests."], "caution": "Some of these results are doubtful; see the notes after them.", "structure": {"cell": {"a": 5.938, "b": 10.189, "c": 10.188}, "sites": [["Ca", "4a", 0, 0, 0.25], ["Al", "8l", 0.0012, 0.2631, 0], ["S", "8k", 0.25, 0.25, 0.1674], ["S", "8l", 0.23, 0.9163, 0]], "relaxed_in": "r²SCAN", "starting_structure": "a calculated one from the Alexandria database"}, "values": {"sites": {"Ca": {"Vzz_1e21_V_per_m2": 1.31, "asymmetry": 0.64, "isotope": "43Ca", "quadrupole_coupling_size_MHz": 1.29, "highest_NQR_line_MHz": 0.265}, "Al": {"Vzz_1e21_V_per_m2": -1.39, "asymmetry": 0.33, "Vzz_axis": "at 28° to its shortest bond (to S)", "isotope": "27Al", "quadrupole_coupling_size_MHz": 4.93, "highest_NQR_line_MHz": 1.45}, "S1": {"Vzz_1e21_V_per_m2": -4.16, "asymmetry": 0.84, "isotope": "33S", "quadrupole_coupling_size_MHz": 6.98, "highest_NQR_line_MHz": 3.88}, "S2": {"Vzz_1e21_V_per_m2": -4.21, "asymmetry": 0.91, "isotope": "33S", "quadrupole_coupling_size_MHz": 7.06, "highest_NQR_line_MHz": 3.99}}}, "ground_state": {"method": "r²SCAN", "program": "dft", "energy_above_hull_meV_per_atom": 14, "magnetic_order": "none"}, "notes_on_the_results": {"notes": ["By Löwdin's projections, Al's p orbital along the axis of Vzz holds 0.54 electrons, and the two across it 0.54 each on average. These counts move charge from anions to cations, so they compare only between sites with like neighbours, and to about 0.03 electron. In our tests an imbalance of under 0.2 electron followed the gradient poorly.", "Where the asymmetry is near 1, Vzz's sign and axis say little.", "The remaining notes are on the crystal's structure and ground state.", "The crystal lies 14 meV per atom above another structure of this formula, one from the Materials Project in space group Fddd."]}, "run_times": {"this_property": ["r²SCAN single point with electric field gradients (14 atoms, 120 k-points): 10 s on 4 vCPUs (AMD EPYC).", "r²SCAN single point (14 atoms, 120 k-points): 17 s on 4 vCPUs (AMD EPYC).", "Together these used 1.8 vCPU-minutes."]}}